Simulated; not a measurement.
{"formula": "Mg2MnTiN4", "space_group": "P2/m", "property": "effective masses", "method": {"name": "r²SCAN without spin–orbit coupling or phonons, as the bare bands' conductivity masses, averaged over each edge's carriers at 300 K", "program": "The DFT code and BoltzTraP2 26.3.1", "known_error": "We have no test on magnets, whose masses depend strongly on the functional."}, "notes": ["A carrier's mass is the harmonic mean over directions.", "The distance to the next band is the least at one k-point, among the states within 0.1 eV of the edge.", "The moments are held in their order, which a real crystal may have lost at 300 K. Another order, even of nearly the same energy, can halve or double a heavy mass.", "Values are capped at 50 mₑ. A heavier mass is only rough, and the interpolation's noise can make it far too light.", "The remaining notes are on the crystal's structure and ground state.", "r²SCAN can choose the wrong magnetic order, or give one to a crystal that really has none."], "caution": "Some of these results are doubtful; see the notes after them.", "structure": {"cell": {"a": 5.114, "b": 2.974, "c": 5.246, "beta": 109.13}, "sites": [["Mg", "1a", 0, 0, 0], ["Mg", "1e", 0.5, 0.5, 0], ["Mn", "1f", 0, 0.5, 0.5], ["Ti", "1g", 0.5, 0, 0.5], ["N", "2m", 0.2368, 0, 0.7261], ["N", "2n", 0.2538, 0.5, 0.2706]], "relaxed_in": "r²SCAN", "starting_structure": "a calculated one from the Alexandria database"}, "values": {"electron_mass_mₑ": 0.69, "electron_masses_by_direction_mₑ": {"along b": 0.38, "along [101]": 0.58, "at 2° from [10−1]": "over 50"}, "electron_density_of_states_mass_mₑ": 1.4, "effective_density_of_conduction_states_at_300_K_per_cm3": 4.2e+19, "distance_to_the_next_conduction_band_of_its_spin_eV": 0.61, "hole_mass_mₑ": 0.76, "hole_masses_by_direction_mₑ": {"at 3° from a": 0.44, "along b": 0.8, "at 3° from the normal to the ab plane": 2.2}, "hole_density_of_states_mass_mₑ": 0.94, "effective_density_of_valence_states_at_300_K_per_cm3": 2.3e+19, "distance_to_the_next_valence_band_of_its_spin_eV": 0.0}, "ground_state": {"method": "r²SCAN", "program": "dft", "energy_above_hull_meV_per_atom": 22, "magnetic_order": "antiferromagnetic"}, "notes_on_the_results": {"notes": ["Electrons: 0.38 mₑ along b, 0.58 along [101] and 63 at 2° from [10−1], with a harmonic mean of 0.69. Their density-of-states mass, with all bands and valleys, is 1.41 mₑ. At the edge's own wavevector, the next band of its spin lies 0.67 eV higher. Among the states within 0.1 eV of the edge, that vertical distance falls to about 0.61 eV.", "The gap of these bands, 0.70 eV, is well under HSE06's, 1.54, but HSE06 can overstate the gaps of such compounds, so either may be the nearer.", "The magnetic cell is twice as large as the crystal's primitive cell. That folds the bands, so the next band can be the same one, brought from another wavevector.", "The remaining notes are on the crystal's structure and ground state.", "Without a U, the gap in r²SCAN of a compound with moments on an open d shell can be several times too narrow."]}, "run_times": {"this_property": ["r²SCAN single point with band energies, 5 runs (16 atoms, 240 k-points, spin-polarised): from 14 s (bands at 104 k-points) to 23 s (bands at 320 k-points) on 16 vCPUs (AMD EPYC), summing to 1.7 min.", "BoltzTraP2, band interpolation and Boltzmann transport (16 atoms, 10 bands, 602 irreducible k-points): 8 s on 4 vCPUs (AMD EPYC).", "Together these used 28 vCPU-minutes."]}}